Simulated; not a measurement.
{"formula": "Mg2MoNi9", "space_group": "R3m", "property": "Bader charges", "method": {"name": "r²SCAN, with Bader's analysis of the density", "program": "our DFT code", "known_error": "In our tests on over 100 crystals, our DFT code's and VASP's mean charges of an element differed by 0.01 e in the median, and by about 0.3 e at most, in perchlorates, where our DFT code's match a calculation with all the electrons."}, "notes": ["Sites are numbered by element in the order of the structure's list, and are given only where an element's atoms differ by 0.05 e or more.", "A Bader charge is not an oxidation state: in a salt it's usually smaller, and in an alloy it also counts how the atoms share the space.", "Our own script averages the atoms' charges, and gives any maximum of the density on a bond between two like atoms of a non-metal or metalloid to those atoms.", "Electrons between the atoms, as in an electride, count as an atom's unless the density has a maximum there."], "caution": "The crystal's structure or ground state is in some doubt; see the notes after the results.", "structure": {"cell": {"a": 5.098, "c": 18.604}, "sites": [["Mg", "3a", 0, 0, 0], ["Mg", "3a", 0, 0, 0.2209], ["Mo", "3a", 0, 0, 0.4401], ["Ni", "9b", 0.1578, 0.8422, 0.7767], ["Ni", "9b", 0.1637, 0.8363, 0.5519], ["Ni", "9b", 0.1734, 0.8266, 0.3325]], "relaxed_in": "r²SCAN", "starting_structure": "a calculated one, made by putting other elements into a structure from the Materials Project or the Crystallography Open Database and relaxing it with the learned potential PET-OMat"}, "values": {"mean_charges_e": {"Mg": 1.6, "Mo": 0.71, "Ni": -0.43}, "charges_of_unlike_sites_e": {"Ni1": -0.37, "Ni2": -0.45, "Ni3": -0.47}, "mean_basin_volumes_Å3": {"Mg": 4.8, "Mo": 13.3, "Ni": 13.0}}, "ground_state": {"method": "r²SCAN", "program": "our DFT code", "energy_above_hull_meV_per_atom": 51, "magnetic_order": "ferrimagnetic"}, "notes_on_the_results": {"notes": ["The remaining notes are on the crystal's structure and ground state.", "DFT often gives a metal weak moments that the real one lacks, so this one's may not be real."]}, "run_times": {"this_property": ["Our DFT code, r²SCAN single point with Bader charges (12 atoms, 700 k-points, spin-polarised): 90 s on 16 vCPUs (Intel Xeon)."]}}